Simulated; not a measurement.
{"step": "RuCl4* + AlH3* → AlH3Cl* + RuCl3*", "face": "Ru(0001)", "about": "Part of a network of reactions for the thermal atomic layer deposition of Ru on itself. The slab was cut from the crystal at rev-vdW-DF2's lattice (a = 2.711, c = 4.276 Å), and is 6.4 Å thick, with its lowest 50% of atoms held. In rev-vdW-DF2's tests of this slab with Cl, CO and an adatom, a finer k-mesh than the energies' moved an energy of adsorption by up to 0.01 eV (0.5%), a wider cell (where the site was the same) by 0.01 eV (0.6%), and more held layers by 0.07 eV (3.3%), where the percentages are of those energies' mean size.", "method": "Plane-wave PAW DFT in our DFT code. rev-vdW-DF2 made the structures and vibrations, from starts that learned potentials proposed, and r²SCAN+rVV10, optB88-vdW and RPBE are single points on those structures. optB88-vdW is close kin to rev-vdW-DF2, so their agreement shows little, and RPBE has no dispersion, so it binds large fragments too weakly. A star marks what is adsorbed. Each fragment is alone in its cell on a clean face, where a film that grows is crowded and rough. Energies are electronic, with no zero-point energy unless they say so. The slab is Ru64, with its lowest 32 atoms held, in a cell of 1.02 nm² by 22.5 Å, with a dipole correction. Its k-mesh is 2×2 shifted for structures and 3×3 shifted for energies, which are extrapolated from a Gaussian smearing of 0.2 eV. Each energy had a search for lower electronic states. rev-vdW-DF2's also tested for a magnet, and the other methods have spin only where it found one. Wavenumbers are with the slab held still, so by the reduced mass the stretch of a bond to one of its atoms is too low, by up to about half where that atom is much the lighter. Reactants and products are each at their lowest found, and apart, from runs that aren't among those timed here. For a metal complex that any cycle doses, a whole silane, H2, O2, O3 and N2O, that is only among the forms in which it lands from the gas. Atoms count as bonded within 1.22 times the sum of their covalent radii plus 0.1 Å, and hollows of different stacking aren't told apart.", "search": "The learned potential PET-MAD began 18 scans and 40 guesses with the bonds half made, and refined the lowest, which it also tried at 24 other places. Another learned potential climbed from 32 copies of the lowest tops. DFT tried 2 of the lowest paths, and a lower one may exist. Moves between sites and conformers are taken to be faster than the step. One calculator jumped between all these structures, which is the likely cause of any warning on its trajectory's energy.", "known_errors": ["Against 15 barriers of small molecules on Ru, Rh, Ir and NiAl, derived from measurements (three are those of functionals that match molecular beams, one of them RPBE), the mean absolute error was 0.41 eV (46% of the mean size) in rev-vdW-DF2, 0.50 (55%) in r²SCAN+rVV10, 0.35 (39%) in optB88-vdW and 0.16 (18%) in RPBE. On average rev-vdW-DF2 put the 7 from the gas 0.56 eV (77%) too low, the 5 splittings on the surface 0.29 eV (31%) too low and the 3 recombinations 0.28 eV (22%) too high. In rev-vdW-DF2, 29 differences between them of over 0.2 eV (0.87 on average) were 58% off, and 86% had the right sign. So rev-vdW-DF2 missed our pass mark (0.2 eV and 25%, with differences under 50% off and 85% right in sign). RPBE met it. Trends between faces are barely tested. No measured case had a halogen, a precursor or a large ligand, or was on Mo or a silicide.", "In all 26 whole reactions that were checked against tabulated enthalpies (of metal halides, carbonyls and RuO₄), all four methods put the way from the gaseous precursor to the film too far uphill, by a mean 1.6 to 1.9 eV a molecule (47% to 57% of the mean size). Their spread doesn't show this error, and how it's shared among the steps is unknown.", "A random 162 steps were searched again on PET-MAD alone, about three times as hard and from another seed. In rev-vdW-DF2 its top was over 0.1 eV lower (about 14% of a typical barrier) in 24, and that much higher in 11. Only 10 of the lower ones were converged saddles that lead to the products, and those were at most 0.5 eV lower.", "As a test of the program alone, VASP made r²SCAN+rVV10 single points on the same structures for 1099 steps of smaller fragments without spin. Its barriers differed from our DFT code's by a mean 0.004 eV (0.6% of their mean size), and by at most 0.03."], "outcome": "The top is a saddle that was converged on DFT's forces, with a negative curvature along its mode. DFT relaxations from its two sides gave the structures before and after it. Those could stop at 0.05 eV/Å, so either may be a shelf and no true minimum. It's the highest point of a path of several stages, not all of which DFT followed.", "top_above_the_reactants_eV": {"rev-vdW-DF2": 0.4, "r²SCAN+rVV10": 0.44, "optB88-vdW": 0.39, "RPBE": 0.53, "range": "0.14 eV, 32% of their mean size (0.05 eV without RPBE)"}, "reaction_energy_eV": {"rev-vdW-DF2": -0.38, "r²SCAN+rVV10": -0.34, "optB88-vdW": -0.39, "RPBE": -0.77, "range": "0.43 eV, 91% of their mean size (0.05 eV without RPBE)", "signs": "agree"}, "rates": {"about": "By transition-state theory, at kT/h over the highest in free energy of the top and the two sides, with no tunnelling, diffusion or count of equivalent paths. Where two fragments meet, a constant is per site, and is to be multiplied by both coverages. The adsorbate's atoms vibrate harmonically on a rigid slab, with imaginary modes and those under 50 cm⁻¹ raised to that, which understates the entropy of what is loosely bound.", "°C": [200, 300, 400], "forward": {"rev-vdW-DF2_zero_point_change_to_the_top_eV": -0.01, "rev-vdW-DF2_prefactor_over_the_top_at_300_°C_per_s": "3.8e+12", "log10_rate_constant_per_s": {"rev-vdW-DF2": [8.3, 9.1, 9.6], "r²SCAN+rVV10": [7.9, 8.7, 9.3], "optB88-vdW": [8.5, 9.2, 9.7], "RPBE": [6.9, 7.9, 8.6], "range": [1.6, 1.3, 1.1], "range_without_RPBE": [0.6, 0.5, 0.4]}}, "backward": {"rev-vdW-DF2_zero_point_change_to_the_top_eV": 0.01, "rev-vdW-DF2_prefactor_over_the_top_at_300_°C_per_s": "1.5e+11", "log10_rate_constant_per_s": {"rev-vdW-DF2": [2.7, 4.2, 5.2], "r²SCAN+rVV10": [2.7, 4.2, 5.2], "optB88-vdW": [2.8, 4.3, 5.3], "RPBE": [-2.8, -0.4, 1.3], "range": [5.6, 4.7, 4.0], "range_without_RPBE": [0.1, 0.1, 0.1]}}}, "in_rev-vdW-DF2": {"apart": {"RuCl4*": "Ru to 3 Ru; Cl to 1 Ru (×2); Cl to 2 Ru (×2)", "AlH3*": "Al to 3 Ru; H to 1 Ru (×2)", "AlH3Cl*": "Al to 3 Ru; H to 1 Ru (×3)", "RuCl3*": "Ru to 3 Ru; Cl to 1 Ru (×2); Cl to 2 Ru"}, "along_the_path": {"before": {"eV_against_the_top_on_the_structures_mesh": -0.06, "parting_Ru1–Cl3_Å": 2.36, "forming_Cl3–Al6_Å": 3.67, "bonded": "Ru to 2 Ru; Cl to 1 Ru (×2); Cl to 2 Ru (×2); Al to 3 Ru; H to 1 Ru (×2)"}, "top": {"eV_against_the_top_on_the_structures_mesh": 0.0, "parting_Ru1–Cl3_Å": 2.4, "forming_Cl3–Al6_Å": 3.33, "bonded": "Ru to 3 Ru; Cl to 1 Ru; Cl to 2 Ru (×2); Cl to 3 Ru; Al to 3 Ru; H to 1 Ru (×2)"}, "after": {"eV_against_the_top_on_the_structures_mesh": -0.13, "parting_Ru1–Cl3_Å": 2.41, "forming_Cl3–Al6_Å": 2.69, "bonded": "Ru to 3 Ru; Cl to 2 Ru (×2); Cl to 1 Ru (×2); Al to 3 Ru; H to 1 Ru (×2)"}}, "at_the_top": {"bonds_to_the_slab_Å": {"Ru1–Ru(s)": [2.44, 2.86, 3.12], "Cl2–Ru(s)": [2.44], "Cl3–Ru(s)": [2.49, 2.79], "Cl4–Ru(s)": [2.53, 2.58], "Cl5–Ru(s)": [2.6, 2.63, 2.81], "Al6–Ru(s)": [2.51, 2.52, 2.64], "H7–Ru(s)": [1.68], "H9–Ru(s)": [1.69]}, "own_bonds_Å": {"Ru1–Cl2": 2.36, "Ru1–Cl3": 2.4, "Ru1–Cl4": 2.4, "Ru1–Cl5": 2.48, "Al6–H7": 1.87, "Al6–H8": 1.58, "Al6–H9": 1.91}, "bader_charge_e": -0.65, "bader_charges_e": {"Ru1": 0.58, "Cl2": -0.44, "Cl3": -0.45, "Cl4": -0.45, "Cl5": -0.44, "Al6": 2.02, "H7": -0.4, "H8": -0.68, "H9": -0.39}, "work_function_eV": {"clean": 5.3, "with_it": 5.1}, "d_band_centre_of_the_bonded_atoms_when_clean_eV": -1.46, "largest_move_of_a_slab_atom_Å": 0.1, "wavenumbers_cm-1": "13i 43 65 125 127 136 143 152 158 176 177 188 203 205 235 241 278 308 352 366 446 500 771 921 1690 1712 1896", "structure_Å": "Ru1 0.00 0.00 2.18; Cl2 -0.76 2.22 2.43; Cl3 -2.29 -0.72 2.30; Cl4 0.91 -2.23 2.18; Cl5 2.29 0.96 2.17; Al6 -3.20 -3.91 2.03; H7 -4.83 -4.77 1.70; H8 -3.19 -3.72 3.60; H9 -1.55 -4.81 1.70; Ru(s) 0.84 0.17 -0.10; Ru(s) -0.47 -2.17 -0.01; Ru(s) -1.85 0.15 0.01; Ru(s) -0.52 2.54 0.02; Ru(s) -3.22 -2.13 0.08; Ru(s) 2.21 -2.20 0.01; Ru(s) 2.22 2.47 0.02; Ru(s) 3.55 0.18 0.03; Ru(s) -4.62 -4.52 0.05; Ru(s) -1.79 -4.56 0.04"}}, "run_times": ["a search for a fragment's poses with the learned potential PET-MAD (69 atoms): 851 s on 16 vCPUs (AMD EPYC).", "a search for a step's saddles with the learned potential PET-MAD (73 atoms): 2,441 s on 16 vCPUs (Intel Xeon).", "rev-vdW-DF2 search for a saddle and its ends in our DFT code, with the learned potential PET-MAD choosing the steps, 2 runs (73 atoms): 181 to 4,352 s each on 16 vCPUs (AMD EPYC, Intel Xeon).", "rev-vdW-DF2 relaxation of a slab in our DFT code (64 atoms): 29 s on 16 vCPUs (AMD EPYC).", "rev-vdW-DF2 single point on a slab in our DFT code, with a search for lower electronic states, 3 runs (64 to 73 atoms): 16 to 349 s each on 16 vCPUs (AMD EPYC, Intel Xeon).", "r²SCAN+rVV10 single point on a slab in our DFT code, with a search for lower electronic states, 2 runs (64 to 73 atoms): 130 to 185 s each on 16 vCPUs (AMD EPYC, Intel Xeon).", "optB88-vdW single point on a slab in our DFT code, with a search for lower electronic states, 2 runs (64 to 73 atoms): 32 to 51 s each on 16 vCPUs (AMD EPYC).", "RPBE single point on a slab in our DFT code, with a search for lower electronic states, 2 runs (64 to 73 atoms): 24 to 109 s each on 16 vCPUs (AMD EPYC, Intel Xeon).", "searches for saddles and their ends with a learned potential, and not DFT (73 atoms): 23 s on one shared H100.", "rev-vdW-DF2 force constants of an adsorbate by finite differences in our DFT code, 2 runs (73 atoms): 243 to 631 s each on 16 vCPUs (AMD EPYC, Intel Xeon)."]}